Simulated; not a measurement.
{"formula": "Ca2CrF6", "space_group": "P4_2/mnm", "property": "electric field gradients and quadrupole couplings", "method": {"name": "r²SCAN+U (U = 1 eV on Cr)", "program": "dft", "known_error": "In our tests on 74 crystals, none a known magnet or with a U, 83 quadrupole couplings lay typically 10% from the measured ones, but small ones can be far off, and in four salts with nearly degenerate d orbitals Fe's Mössbauer splittings were mostly 1.6 to 3 times too large."}, "notes": ["The gradients are for atoms at rest. Vzz is the tensor's principal value of largest size. A coupling is the size of eQVzz/h, for the isotope's tabulated quadrupole moment Q (Stone, IAEA, INDC(NDS)-0833, 2021). A site's number counts its element's sites in the structure's order.", "The gradients are those of the magnetic state, whose order, uneven filling of the orbitals or slight distortion can give a site a gradient or an asymmetry that the structure's symmetry forbids. Where it makes a site's atoms differ, the largest is given. An NQR line leaves out the hyperfine field of that order, which would split it.", "The remaining notes are on the crystal's structure and ground state.", "In our tests on five chlorides and bromides, the gap in r²SCAN with a U was up to 1.5 eV too narrow. We have tested no fluoride, whose gap may be several eV too narrow.", "r²SCAN+U can choose the wrong magnetic order, or give one to a crystal that really has none."], "caution": "The crystal's structure or ground state is in some doubt; see the notes after the results.", "values": {"sites": {"Ca": {"Vzz_1e21_V_per_m2": 3.09, "asymmetry": 0.51, "Vzz_axis": "at right angles to c", "isotope": "43Ca", "quadrupole_coupling_size_MHz": 3.05, "highest_NQR_line_MHz": 0.636}, "Cr": {"Vzz_1e21_V_per_m2": 10.7, "asymmetry": 0.21, "isotope": "53Cr", "quadrupole_coupling_size_MHz": 38.9, "highest_NQR_line_MHz": 19.6}, "F1": {"Vzz_1e21_V_per_m2": 6.06, "asymmetry": 0.46}, "F2": {"Vzz_1e21_V_per_m2": 3.05, "asymmetry": 0.61}}}, "structure": {"cell": {"a": 4.987, "c": 10.617}, "sites": [["Ca", "4e", 0, 0, 0.3344], ["Cr", "2a", 0, 0, 0], ["F", "4f", 0.285, 0.285, 0], ["F", "8j", 0.3125, 0.3125, 0.3369]], "relaxed_in": "r²SCAN+U (U = 1 eV on Cr)", "starting_structure": "a calculated one from the Alexandria database"}, "ground_state": {"method": "r²SCAN+U", "program": "dft", "energy_above_hull_meV_per_atom": 98, "magnetic_order": "ferromagnetic", "kind_of_order_is_decided_in_this_method": false}, "notes_on_the_results": {"notes": ["The remaining notes are on the crystal's structure and ground state.", "The magnetic order is undecided, since the lowest states are too close to rank with confidence.", "The gap depends on the order: in r²SCAN+U and on the same k-points, another state, with opposed spins and no net moment, has a gap that is 0.06 eV wider.", "The electrons with a U may settle in several states, and this is the lowest that a search found in this cell."]}, "run_times": {"this_property": ["r²SCAN+U single point with electric field gradients (18 atoms, 144 k-points, spin-polarised): 54 s on 4 vCPUs (AMD EPYC)."]}}